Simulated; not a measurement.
{"formula": "La8Bi3Sb3", "space_group": "C2", "property": "magnetic ground state among collinear orders", "method": {"name": "r²SCAN+rVV10", "program": "dft", "known_error": "On metals with no moment on V to Ni or in an f shell in our tests, it told rightly whether a magnet has a net moment or is an antiferromagnet in 4 of 7, gave moments to 7 of 18 that have no magnetic order, and made weak magnets' moments several times too large. Its competing phases and elements may have used any of our builds. Put on one zero, their energies agreed within 0.13 meV per atom in nine of ten, but about one magnetic run in fifty ended in another state."}, "notes": ["The moments are spins alone, and a site's is that within a sphere whose radius is about 0.4 of its atom's shortest bond.", "A label such as La1 counts that element's sites, in the structure's order.", "The values with spin–orbit coupling rest on a further run, with no atom moved and the spins started along c. All the others leave it out."], "caution": "Some of these results are doubtful; see the notes after them.", "values": {"magnetic_order": "ferromagnetic", "kind_of_order_is_decided_in_this_method": false, "net_moment_μB_per_formula_unit": 3.49, "magnetisation_T": 0.087, "site_moments_μB": {"La1": 0.19, "La2": 0.17, "La3": 0.19, "La4": 0.17}, "spin_polarisation_at_fermi_level_percent": -18, "with_spin_orbit": {"sizes_of_spin_moments_μB": {"La": 0.18}, "net_spin_moment_μB_per_formula_unit": 3.52}, "without_it_on_the_same_k_points": {"sizes_of_spin_moments_μB": {"La": 0.17}, "net_spin_moment_μB_per_formula_unit": 3.29}, "list_of_orders": [{"order": "parallel spins", "energy_meV_per_magnetic_atom": 0}, {"order": "no moments", "energy_meV_per_magnetic_atom": 1.9}]}, "structure": {"cell": {"a": 13.811, "b": 9.764, "c": 9.751, "beta": 134.88}, "sites": [["La", "4c", 0.0729, 0, 0.395], ["La", "4c", 0.0751, 0.3627, 0.2596], ["La", "4c", 0.1744, 0.6094, 0.7402], ["La", "4c", 0.1808, 0.7539, 0.1128], ["Bi", "2a", 0, 0.0605, 0], ["Bi", "4c", 0.2481, 0.4309, 0.1209], ["Sb", "2b", 0, 0.3029, 0.5], ["Sb", "4c", 0.1235, 0.6821, 0.3717]], "relaxed_in": "r²SCAN+rVV10", "starting_structure": "a calculated one from the Materials Project"}, "ground_state": {"method": "r²SCAN+rVV10", "program": "dft", "energy_above_hull_meV_per_atom": 13}, "notes_on_the_results": {"notes": ["By their coarse meshes of k-points, the list's energies can be several meV off.", "The polarisation is averaged over about 0.1 eV, and is negative since it favours the minority spin.", "The magnetic order is undecided, since the lowest states are too close to rank with confidence. One of them has no moments, and the values are for another. DFT often gives a metal weak moments that the real one lacks, so this one's may not be real.", "This is the lowest state found from 48 collinear starts. The list's distances and energies, per La, are from rougher runs with fewer k-points, on the structure relaxed from parallel spins. With the two compared states relaxed and with the full k-points, the best other state lies 2.9 meV per La higher."]}}